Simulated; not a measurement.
{"formula": "AgNbS3", "space_group": "P-1", "property": "band gap under pressure", "method": {"name": "r²SCAN+rVV10, from cells of slightly less and more volume with the shape and atoms relaxed, at 0 K", "program": "dft", "known_error": "In our tests of r²SCAN on nine mostly stiff crystals without moments, the gap's dE/d ln V was on average 1.0 eV from the measured one and its dE/dP 7 meV per GPa, though a soft crystal's error per GPa can be many times that."}, "notes": ["Its molecules, chains or layers are only weakly bound to one another, so the modulus, and any slope per GPa, is rough.", "The remaining notes are on the crystal's structure and ground state.", "r²SCAN+rVV10 puts Cu's and Ag's filled d levels too high, so such a compound's gap is typically 0.6 to 1.1 eV too narrow, and can close."], "values": {"gap_slope_with_pressure_meV_per_GPa": -64.6, "gap_slope_with_log_volume_eV": 2.3, "least_direct_gap_slope_with_log_volume_eV": 1.24, "hydrostatic_bulk_modulus_GPa": 35.6}, "structure": {"cell": {"a": 3.3, "b": 7.033, "c": 8.332, "alpha": 89, "beta": 90, "gamma": 79.52}, "sites": [["Ag", "2i", -0.0307, 0.4498, 0.1946], ["Nb", "2i", 0.208, 0.105, 0.7836], ["S", "2i", 0.1996, 0.121, 0.3276], ["S", "2i", 0.3196, 0.8167, 0.995], ["S", "2i", 0.3742, 0.6738, 0.3459]], "relaxed_in": "r²SCAN+rVV10", "starting_structure": "a calculated one from the Alexandria database"}, "ground_state": {"method": "r²SCAN+rVV10", "program": "dft", "energy_above_hull_meV_per_atom": 63, "band_gap_eV": 0.22, "magnetic_order": "none"}, "notes_on_the_results": {"notes": ["With 1% less and more volume (steps of 0.01 in ln V), and the shape and atoms relaxed, the pressure changes by +0.37 and −0.34 GPa, which is a bulk modulus of 35.6 GPa. Each 1% of volume changes a by 0.06%, b by 0.27% and c by 0.74%, and the angles too.", "The r²SCAN+rVV10 gap changes by −24 meV when squeezed and by +22 meV when stretched, so dE/d ln V is 2.30 eV and dE/dP is −64.6 meV per GPa.", "The least direct gap changes by −13 meV when squeezed and by +12 meV when stretched, so its dE/d ln V is 1.24 eV and its dE/dP is −34.8 meV per GPa.", "The remaining notes are on the crystal's structure and ground state.", "The crystal lies 63 meV per atom above another structure of this formula, one built by analogy with a form of AgTaS₃, in space group Cmcm."]}, "run_times": {"this_property": ["r²SCAN+rVV10 relaxation in a fixed cell, 11 runs (10 atoms, 216 k-points): from 14 s (1 step) to 60 s (5 steps) on 16 vCPUs (Intel Xeon), summing to 5.5 min.", "r²SCAN+rVV10 single point with band energies, 3 runs (10 atoms, bands at 347 k-points): from 14 s (120 k-points) to 28 s (128 k-points) on 16 vCPUs (Intel Xeon), summing to 68 s.", "Together these used 1.8 vCPU-hours."]}}